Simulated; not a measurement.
{"film": "amorphous In–Ga–Zn oxide (In:Ga:Zn = 4:1:1)", "defect": "an oxygen vacancy", "method": "Plane-wave PAW DFT in VASP 6.6.1, with the potentials In_d, Ga_d_GW, Zn, O and H, at 450 eV, in a periodic amorphous cell of about 72 metal atoms, made self-consistent at the one k-point (¼, ¼, ¼). Each run begins with a rough one in PBEsol, which in a charged cell gives a BRMIX warning, as it starts from neutral atoms. Every run is a single point at a structure that r²SCAN relaxed in our DFT code, in a cell that a learned potential had quenched. A defect's structure is a minimum from a search about one site. It needn't be the lowest there, nor its charge the stable one. The cell has one defect for about 100 O, and a uniform background cancels any charge. Its O are matched to the perfect film's by the least movement, which also names any vacant site, and a distance from the defect is from the nearest of that site and its H. r²SCAN and LAK are meta-GGAs, and HSE06 is a screened hybrid. A quadrupole coupling, as NMR sees it, is C_Q = eQV_zz/h, where V_zz is the largest principal value in size of the electric field gradient at the nucleus, with the atoms at rest and no spin. η is that tensor's asymmetry, from 0 to 1, and near 1 the sign of C_Q means little. Q is 2.85783 for ²H, −25.58 for ¹⁷O, 772 for ¹¹⁵In, 107 for ⁷¹Ga and 122 for ⁶⁷Zn, in mb (Pyykkö, Mol. Phys. 116, 1328, 2018), the last good to 8%. The cores are frozen, so their polarisation is left out. The atoms described are any H, any hydroxyl's O, the nearest metal to any H on metal and, where electrons are trapped, the nearby metal or pair of metals whose spheres gain most s electrons in r²SCAN. Beside an H, those must also match the metals that hold the electrons in our DFT code. If that leaves no O or no metal, the most changed one is added, which is that within 4 Å whose 1s level the defect moves most, up or down. In, Ga and Zn count as bonded to O within 2.65, 2.35 and 2.5 Å, and to H within 2.45, 2.2 and 2.25, and H to O within 1.3.", "film's_making": "The film is modelled by 7 cubic, periodic and stoichiometric cells of 174 atoms, with no surface and no hydrogen of their own. A learned potential cooled each from a melt, at 10 K/ps from 1,900 to 700 K, at no pressure. 1 more of this film's cells was dropped for beginning to crystallise. r²SCAN relaxed the cells to zero pressure, though a cube keeps a shear stress of about 1 GPa, and aged them: it put a vacancy (neutral, and +2) or a proton at each O, or a hydride beside each metal atom, relaxed, undid that and relaxed again, and kept any form that was over 0.04 eV lower with no O–O or metal–metal bond. A wider search can still find lower ones. A sputtered or ALD film isn't made so, and its structure may differ.", "known_errors": "Against PySCF's r²SCAN with all electrons in 11 small molecules, the gradients at In, Ga and Zn were on average 10 to 12% too small with the usual potentials, and 2 to 4% with semicore ones, which free the next s and p shells. With either they were about 4% too small at O, and 3% too large at H. In four cells of amorphous InGaZnO₄, semicore potentials raised In's by 10%, Ga's by 9% and Zn's by 4%. No value here is corrected for that. In five defects' cells with the usual potentials, a cutoff of 600 eV or four k-points moved an element's in r²SCAN by under 1% on average. No larger cell was tried, and no second code has repeated a film.", "lab_check": "Against seven measured couplings of Zn, Ga and O in crystalline oxides and hydroxides, r²SCAN's median miss was 20%, which misses our bar of 15%, LAK's 20% and HSE06's 18%. r²SCAN's were 20 to 26% too small at three Ga, 43% at the one Zn, and up to 17% too large at three O. With semicore potentials, which we tried afterwards, its median miss was 18%. We found none at In or H, or in a film.", "series": "Quadrupole couplings: oxygen vacancies in amorphous In–Ga–Zn oxide (In:Ga:Zn = 4:1:1)", "cell": {"name": "cell 1, site 126", "atoms_with_no_defect": "In48 Ga12 Zn12 O102", "side_Å": 13.16, "film's_density_g/cm³": 6.37}, "charge": "+2", "metals_about_the_vacant_site_in_the_perfect_film": "InGaZn2", "atoms_within_4_Å_of_the_defect_or_described_below,_by_their_numbers_in_this_cell,_xyz_in_Å": "the vacant site: 0.00 0.00 0.00; In 27: 1.44 -1.64 0.84; Zn 65: 1.11 0.48 -2.12; Zn 70: -1.65 -0.49 -1.79; O 109: 1.69 -1.38 -1.29; O 91: -0.70 1.04 -2.44; O 157: -1.71 0.56 2.20; O 113: -2.98 -0.41 -0.34; Ga 59: -2.76 1.04 0.78; O 77: -1.00 -2.37 -1.76; O 140: 2.91 -0.25 1.20; Zn 63: -0.65 -0.73 3.05; O 74: 2.06 2.41 0.71; O 101: 0.04 -3.04 1.16; O 147: -2.07 2.56 0.09; Zn 61: -1.89 2.60 -1.85; O 104: 1.06 -1.54 3.20; O 79: 2.81 1.26 -2.08; Zn 60: 0.56 -2.26 -2.92; In 24: 3.66 1.18 -0.14; Zn 69: -1.02 3.54 1.49; In 31: -1.51 -3.69 0.03", "about_this_form": ["The film doesn't go back once this defect is undone, so its changes include a lasting rearrangement."], "nuclei": [{"nucleus": "¹⁷O of atom 109", "is": "the most changed O within 4 Å", "neighbours_(and_how_many_O_each_metal_has)": "Ga at 1.86 Å (4 O), Zn at 2.12 Å (4 O), In at 2.16 Å (5 O), Zn at 2.18 Å (4 O)", "from_the_defect_Å": 2.54, "in_the_perfect_film": "Ga at 1.80 Å (4 O), Zn at 1.97 Å (4 O), In at 2.13 Å (6 O)", "moved_from_there_Å": 0.61, "in_the_perfect_film_in_r²SCAN": {"C_Q_MHz": 4.67, "η": 0.3}, "C_Q_MHz": {"r²SCAN": 2.75, "LAK": -2.7, "HSE06": 2.91}, "η": {"r²SCAN": 0.97, "LAK": 0.93, "HSE06": 0.9}}, {"nucleus": "¹¹⁵In of atom 27", "is": "the most changed metal within 4 Å", "neighbours": "O at 2.00, 2.06, 2.14, 2.16 and 2.40 Å; nearest metal In at 3.04 Å", "from_the_defect_Å": 2.34, "in_the_perfect_film": "O at 2.06, 2.11, 2.13, 2.19, 2.32 and 2.44 Å; nearest metal In at 3.16 Å", "moved_from_there_Å": 0.21, "in_the_perfect_film_in_r²SCAN": {"C_Q_MHz": -244, "η": 0.27}, "C_Q_MHz": {"r²SCAN": -386, "LAK": -382, "HSE06": -413}, "η": {"r²SCAN": 0.76, "LAK": 0.76, "HSE06": 0.76}}], "other_atoms_within_4_Å": {"columns": "the atom (and its neighbours), its distance from the defect in Å, C_Q in MHz in the perfect film in r²SCAN, the same here in r²SCAN, LAK and HSE06, and η here in r²SCAN", "rows": ["Zn 65 (4 O) 2.44 33.0 -29.8 -30.1 -31.3 0.79", "Zn 70 (4 O, was 5 O) 2.49 -20.3 -18.3 -18.6 -19.3 0.73", "O 91 (InZn3) 2.74 1.89 2.31 2.15 2.39 0.76", "O 157 (InGaZn) 2.84 3.86 4.11 3.87 4.30 0.64", "O 113 (InGa2Zn) 3.03 3.25 4.28 4.06 4.34 0.11", "Ga 59 (4 O) 3.05 12.9 11.6 11.6 12.0 0.87", "O 77 (In2Zn2) 3.11 -2.11 -1.77 -1.65 -1.86 0.52", "O 140 (In3) 3.16 5.01 5.73 5.33 5.95 0.16", "Zn 63 (4 O) 3.21 -31.0 -30.6 -30.8 -32.6 0.52", "O 74 (InGa2) 3.25 3.99 5.04 4.62 5.27 0.27", "O 101 (In3) 3.25 5.53 5.71 5.32 5.95 0.46", "O 147 (GaZn3) 3.29 -1.36 2.21 1.95 2.29 0.69", "Zn 61 (4 O) 3.70 24.7 9.1 9.2 9.3 0.59", "O 104 (In3Zn) 3.71 2.59 -2.44 -2.42 2.45 0.92", "O 79 (InGaZn) 3.72 4.01 5.26 5.01 5.40 0.43", "Zn 60 (4 O) 3.74 -10.3 29.0 29.7 29.6 0.59", "In 24 (5 O) 3.84 113 86 87 93 0.55", "Zn 69 (4 O) 3.97 -15.7 14.6 15.0 14.9 0.35", "In 31 (5 O) 3.99 -242 -257 -255 -271 0.64"]}, "run_times": ["r²SCAN ground state, with core levels and field gradients, in VASP, 2 runs (173 to 174 atoms): 475 to 957 s each on 16 vCPUs (AMD EPYC, Intel Xeon).", "LAK ground state, with core levels and field gradients, in VASP (173 atoms): 862 s on 16 vCPUs (AMD EPYC).", "HSE06 ground state, with core levels and field gradients, in VASP (173 atoms): 3,653 s on 16 vCPUs (AMD EPYC)."]}